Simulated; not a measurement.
{"formula": "Ca5Zn4", "space_group": "P2_1/c", "property": "plasma frequency and Fermi velocity", "method": {"name": "r²SCAN", "program": "The DFT code and BoltzTraP2 26.3.1", "known_error": "In our tests on 28 metals, its plasma frequencies missed the measured ones by 13% in the median and were mostly too high, most of all in the magnets Fe and FeSn, at 1.7 and 2.6 times the measured."}, "notes": ["BoltzTraP2 interpolated the bands from 6588 irreducible k-points. The sums over the Fermi surface are at 300 K, without spin–orbit coupling. The plasma frequency is Drude's, unscreened. All electrons are taken to have one mean free path λ, which isn't calculated. Correlations that make electrons heavier are left out."], "structure": {"cell": {"a": 8.215, "b": 8.044, "c": 7.938, "beta": 106.28}, "sites": [["Ca", "2a", 0, 0, 0], ["Ca", "4e", 0.2654, 0.1797, 0.7482], ["Ca", "4e", 0.3051, 0.6755, 0.9154], ["Zn", "4e", 0.0057, 0.6131, 0.1125], ["Zn", "4e", 0.4163, 0.0239, 0.1102]], "relaxed_in": "r²SCAN", "starting_structure": "a calculated one from the Open Quantum Materials Database"}, "values": {"plasma_frequency_eV": 2.91, "rms_fermi_velocity_1e5_m_per_s": 3.22, "resistivity_times_mean_free_path_1e-16_ohm_m2": 20.5, "lowest_plasma_frequency_eV": 2.63, "highest_plasma_frequency_eV": 3.17, "resistivity_times_mean_free_path_along_best_axis_1e-16_ohm_m2": 17.2, "resistivity_times_mean_free_path_along_worst_axis_1e-16_ohm_m2": 24.8}, "ground_state": {"method": "r²SCAN", "program": "dft", "energy_above_hull_meV_per_atom": 26, "magnetic_order": "none"}, "notes_on_the_results": {"notes": ["The plasma frequency is 3.17 eV normal to the ab plane, 2.92 along b and 2.63 along a, with a root mean square of 2.91. On their own k-mesh, these sums have 0.87 states per eV and atom at the Fermi level.", "The resistivity times λ is 17.2 × 10⁻¹⁶ Ω m² normal to the ab plane, 21.0 along b and 24.8 along a, with a harmonic mean of 20.5."]}, "run_times": {"this_property": ["r²SCAN single point with band energies, 15 runs (18 atoms, 90 k-points): from 33 s (bands at 50 k-points) to 4.0 min (bands at 1,207 k-points) on 16 vCPUs, summing to 32 min.", "BoltzTraP2, band interpolation and Boltzmann transport, 5 runs (18 atoms): from 2 s (11 bands, 50 irreducible k-points) to 27 s (12 bands, 2,414 irreducible k-points) on 4 vCPUs (AMD EPYC), summing to 39 s.", "BoltzTraP2, band interpolation and Boltzmann transport (18 atoms, 12 bands, 6,588 irreducible k-points): 2.1 min on 32 vCPUs (AMD EPYC).", "Together these used 9.8 vCPU-hours."]}}